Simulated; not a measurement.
{"formula": "C5H6BiCl4N", "space_group": "Cc", "property": "band gap under pressure", "method": {"name": "r²SCAN+rVV10, from cells of slightly less and more volume with the shape and atoms relaxed, at 0 K", "program": "dft", "known_error": "In our tests of r²SCAN on nine mostly stiff crystals without moments, the gap's dE/d ln V was on average 1.0 eV from the measured one and its dE/dP 7 meV per GPa, though a soft crystal's error per GPa can be many times that."}, "notes": ["Its molecules, chains or layers are only weakly bound to one another, so the modulus, and any slope per GPa, is rough.", "The slopes leave out spin–orbit coupling, which can change them.", "The remaining notes are on the crystal's structure and ground state.", "Without spin–orbit coupling, the gap in r²SCAN+rVV10 of a compound of Pb, Bi or Po can be far wider than the real one, as it is in PbTe and Bi₂Te₃.", "With spin–orbit coupling a gap in r²SCAN+rVV10 is usually too narrow, so it needn't be nearer the real one than the gap without."], "caution": "Some of these results are doubtful; see the notes after them.", "structure": {"cell": {"a": 12.552, "b": 13.019, "c": 7.13, "beta": 118.15}, "sites": [["N", "4a", 0.0233, 0.1662, 0.0009], ["H", "4a", 0.0621, 0.2361, 0.0076], ["H", "4a", 0.0899, 0.0829, 0.5381], ["H", "4a", 0.1804, 0.0916, 0.0551], ["H", "4a", 0.2607, 0.4292, 0.4264], ["H", "4a", 0.3659, 0.2615, 0.4535], ["H", "4a", 0.3746, 0.4076, 0.9662], ["Bi", "4a", 0.4702, 0.0855, 0.9917], ["C", "4a", 0.037, 0.014, 0.5175], ["C", "4a", 0.0888, 0.0807, 0.028], ["C", "4a", 0.353, 0.4283, 0.454], ["C", "4a", 0.4086, 0.3353, 0.4674], ["C", "4a", 0.4174, 0.4814, 0.9776], ["Cl", "4a", 0.1033, 0.4098, 0.9301], ["Cl", "4a", 0.1093, 0.2832, 0.4515], ["Cl", "4a", 0.3275, 0.0729, 0.56], ["Cl", "4a", 0.3263, 0.2183, 0.009]], "relaxed_in": "r²SCAN+rVV10", "starting_structure": "a measured one from the Crystallography Open Database"}, "values": {"gap_slope_with_pressure_meV_per_GPa": -70.1, "gap_slope_with_log_volume_eV": 0.94, "least_direct_gap_slope_with_log_volume_eV": 0.92, "hydrostatic_bulk_modulus_GPa": 13.4}, "ground_state": {"method": "r²SCAN+rVV10", "program": "dft", "energy_above_hull_meV_per_atom": 131, "band_gap_eV": 3.25, "band_gap_with_spin_orbit_eV": 2.99, "magnetic_order": "none"}, "notes_on_the_results": {"notes": ["With 2% less and more volume (steps of 0.02 in ln V), and the shape and atoms relaxed, the pressure changes by +0.29 and −0.25 GPa, which is a bulk modulus of 13.4 GPa. Each 1% of volume changes a by 0.39%, b by 0.08% and c by 0.49%, and the angles too.", "The r²SCAN+rVV10 gap changes by −19 meV when squeezed and by +18 meV when stretched, so dE/d ln V is 0.94 eV and dE/dP is −70.1 meV per GPa.", "The gap stays direct, so the least direct gap has nearly the same slope.", "A slope of under 1 eV in the volume is within the method's error, so even its sign is unsure."]}, "run_times": {"this_property": ["r²SCAN+rVV10 relaxation in a fixed cell, 9 runs (34 atoms, 72 k-points): from 25 s (1 step) to 93 s (9 steps) on 16 vCPUs (AMD EPYC), summing to 8.0 min.", "r²SCAN+rVV10 single point with band energies, 3 runs (34 atoms, 18 k-points, bands at 41 k-points): 13 to 17 s each on 16 vCPUs (AMD EPYC), summing to 44 s.", "Together these used 2.3 vCPU-hours."]}}